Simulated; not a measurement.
{"series": "Core levels of the products of the adsorption of HCl on β-Ga₂O₃(010)", "what_changes": "how the surface is ended", "about": "These values are gathered from the members' own records, and the series may have further members that aren't given here. A pair of members is compared in the methods that have both. The methods disagree on it if two put it in opposite orders, each by more than any stated margin, and it's otherwise too close to tell if one is within that margin. Signs are counted likewise. A percentage is null where the mean size is within the margin. Agreement between methods doesn't show that they're right.", "quantities": [{"quantity": "Cl 2p3/2 binding energy from the clean face's vacuum level, in eV", "methods_and_checks": ["Plane-wave PAW DFT in VASP 6.6.1, as the difference of total energies with and without a core hole, corrected on a surface for the hole's periodic images. Each functional takes the same structure, which r²SCAN+rVV10 in our DFT code relaxed, mostly from a learned potential's proposal. Each element's binding energies are tied to one measured line, so the functionals' agreement on their size shows little, and it's their changes between members that test them. The runs have a frozen core, and on our test molecules r²SCAN's 2p shifts of Al, Si, P and S were on average 6 to 7% larger than all-electron PySCF's, by up to 0.6 eV, and some metals' were off by as large a share or more. A small shift whose initial- and final-state parts nearly cancel can be off by a larger one. A member with unlike atoms of an element gives the sort that its note names. Unless the quantity names an element, that atom can be of another element from one member to the next, as the one that binds comes first. Outside metals each face has its own zero, its vacuum level, so a change of binding energy between faces includes that of their potentials, and spectra wouldn't show it as it stands. Members can differ in their site and coverage, and their own records have the known errors."], "members": [{"member": "bare β-Ga₂O₃(010)", "note": "2p3/2 of Cl, bonded to Ga of the surface; its sort is unchecked against measurements", "r²SCAN": 204.61, "HSE06": 204.58, "PBEsol": 204.65}, {"member": "hydroxylated β-Ga₂O₃(010), with 5.8 terminal OH and 5.8 bridging OH per nm²", "note": "2p3/2 of Cl, bonded to Ga of the surface; its sort is unchecked against measurements", "r²SCAN": 203.36, "HSE06": 203.35, "PBEsol": 203.38}], "agreement": {"margin": 0.1, "all methods": {"on_each_member's_sign": {"agree": 2, "disagree": 0}, "on_each_pair's_order": {"agree": 1, "disagree": 0}}, "HSE06 against r²SCAN": {"on_each_member's_sign": {"agree": 2, "disagree": 0}, "on_each_pair's_order": {"agree": 1, "disagree": 0}, "mean_difference": -0.02, "mean_absolute_difference_as_percent_of_the_mean_size": 0.0, "mean_absolute_difference_in_changes_between_members_as_percent_of_their_mean_size": 1.6}, "PBEsol against r²SCAN": {"on_each_member's_sign": {"agree": 2, "disagree": 0}, "on_each_pair's_order": {"agree": 1, "disagree": 0}, "mean_difference": 0.03, "mean_absolute_difference_as_percent_of_the_mean_size": 0.0, "mean_absolute_difference_in_changes_between_members_as_percent_of_their_mean_size": 1.6}}}, {"quantity": "shift from free HCl's Cl bonded to H, in eV", "methods_and_checks": ["Plane-wave PAW DFT in VASP 6.6.1, as the difference of total energies with and without a core hole, corrected on a surface for the hole's periodic images. Each functional takes the same structure, which r²SCAN+rVV10 in our DFT code relaxed, mostly from a learned potential's proposal. Each element's binding energies are tied to one measured line, so the functionals' agreement on their size shows little, and it's their changes between members that test them. The runs have a frozen core, and on our test molecules r²SCAN's 2p shifts of Al, Si, P and S were on average 6 to 7% larger than all-electron PySCF's, by up to 0.6 eV, and some metals' were off by as large a share or more. A small shift whose initial- and final-state parts nearly cancel can be off by a larger one. A member with unlike atoms of an element gives the sort that its note names. Unless the quantity names an element, that atom can be of another element from one member to the next, as the one that binds comes first. Outside metals each face has its own zero, its vacuum level, so a change of binding energy between faces includes that of their potentials, and spectra wouldn't show it as it stands. Members can differ in their site and coverage, and their own records have the known errors."], "members": [{"member": "bare β-Ga₂O₃(010)", "note": "2p3/2 of Cl, bonded to Ga of the surface; counted from free HCl's Cl bonded to H; its sort is unchecked against measurements", "r²SCAN": -2.78, "HSE06": -2.81, "PBEsol": -2.74}, {"member": "hydroxylated β-Ga₂O₃(010), with 5.8 terminal OH and 5.8 bridging OH per nm²", "note": "2p3/2 of Cl, bonded to Ga of the surface; counted from free HCl's Cl bonded to H; its sort is unchecked against measurements", "r²SCAN": -4.03, "HSE06": -4.04, "PBEsol": -4.01}], "agreement": {"margin": 0.1, "all methods": {"on_each_member's_sign": {"agree": 2, "disagree": 0}, "on_each_pair's_order": {"agree": 1, "disagree": 0}}, "HSE06 against r²SCAN": {"on_each_member's_sign": {"agree": 2, "disagree": 0}, "on_each_pair's_order": {"agree": 1, "disagree": 0}, "mean_difference": -0.02, "mean_absolute_difference_as_percent_of_the_mean_size": 0.6, "mean_absolute_difference_in_changes_between_members_as_percent_of_their_mean_size": 1.6}, "PBEsol against r²SCAN": {"on_each_member's_sign": {"agree": 2, "disagree": 0}, "on_each_pair's_order": {"agree": 1, "disagree": 0}, "mean_difference": 0.03, "mean_absolute_difference_as_percent_of_the_mean_size": 0.9, "mean_absolute_difference_in_changes_between_members_as_percent_of_their_mean_size": 1.6}}}, {"quantity": "shift from the substrate's own line, of a surface atom that the species has changed, in eV", "methods_and_checks": ["Plane-wave PAW DFT in VASP 6.6.1, as the difference of total energies with and without a core hole, corrected on a surface for the hole's periodic images. Each functional takes the same structure, which r²SCAN+rVV10 in our DFT code relaxed, mostly from a learned potential's proposal. Each element's binding energies are tied to one measured line, so the functionals' agreement on their size shows little, and it's their changes between members that test them. The runs have a frozen core, and on our test molecules r²SCAN's 2p shifts of Al, Si, P and S were on average 6 to 7% larger than all-electron PySCF's, by up to 0.6 eV, and some metals' were off by as large a share or more. A small shift whose initial- and final-state parts nearly cancel can be off by a larger one. A member with unlike atoms of an element gives the sort that its note names. Unless the quantity names an element, that atom can be of another element from one member to the next, as the one that binds comes first. Outside metals each face has its own zero, its vacuum level, so a change of binding energy between faces includes that of their potentials, and spectra wouldn't show it as it stands. Members can differ in their site and coverage, and their own records have the known errors."], "members": [{"member": "bare β-Ga₂O₃(010)", "note": "2p3/2 of surface Ga bonded to 3 O, and to Cl of the species; its sort is unchecked against measurements", "r²SCAN": 0.0, "HSE06": -0.05, "PBEsol": 0.04}, {"member": "hydroxylated β-Ga₂O₃(010), with 5.8 terminal OH and 5.8 bridging OH per nm²", "note": "2p3/2 of surface Ga bonded to 5 O, and to Cl of the species; its sort is unchecked against measurements", "r²SCAN": 0.0, "HSE06": -0.01, "PBEsol": 0.01}], "agreement": {"margin": 0.1, "all methods": {"on_each_member's_sign": {"agree": 0, "disagree": 0, "too_close_to_tell": 2}, "on_each_pair's_order": {"agree": 0, "disagree": 0, "too_close_to_tell": 1}}, "HSE06 against r²SCAN": {"on_each_member's_sign": {"agree": 0, "disagree": 0, "too_close_to_tell": 2}, "on_each_pair's_order": {"agree": 0, "disagree": 0, "too_close_to_tell": 1}, "mean_difference": -0.03, "mean_absolute_difference_as_percent_of_the_mean_size": null, "mean_absolute_difference_in_changes_between_members_as_percent_of_their_mean_size": null}, "PBEsol against r²SCAN": {"on_each_member's_sign": {"agree": 0, "disagree": 0, "too_close_to_tell": 2}, "on_each_pair's_order": {"agree": 0, "disagree": 0, "too_close_to_tell": 1}, "mean_difference": 0.025, "mean_absolute_difference_as_percent_of_the_mean_size": null, "mean_absolute_difference_in_changes_between_members_as_percent_of_their_mean_size": null}}}]}